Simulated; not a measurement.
{"formula": "In6S7", "space_group": "P2_1/m", "property": "relaxed structure and ground state", "method": {"name": "PBEsol", "program": "VASP 6.6.1", "in_general": "The crystal is relaxed with density functional theory in VASP, a plane-wave PAW code, using PBEsol, a GGA functional, with spin. DFT starts from a learned potential's guess (PET-MAD or PET-OMat) where that lies near the starting structure, and from the starting structure too where the guess goes far. A few collinear magnetic orders are tried wherever a moment survives, and the relaxation keeps the starting symmetry unless such an order lowers it. All this is at 0 K, for perfectly ordered crystals, without zero-point energy, spin–orbit coupling, a Hubbard U or long-range dispersion forces. VASP gives the energies, forces and stresses, and our own optimiser moves the atoms and the cell, with the stress corrected for the finite cutoff."}, "values": {"volume_Å3_per_atom": 22.56, "density_g_per_cm3": 5.17, "formation_energy_eV_per_atom": -0.547, "band_gap_eV": 0.06, "least_direct_gap_eV": 0.06, "magnetic_order": "none"}, "structure": {"cell": {"a": 9.054, "b": 3.875, "c": 17.08, "beta": 101.74}, "sites": [["In", "2e", 0.0236, 0.25, 0.1051], ["In", "2e", 0.0589, 0.25, 0.6191], ["In", "2e", 0.3262, 0.25, 0.9679], ["In", "2e", 0.4577, 0.25, 0.7726], ["In", "2e", 0.6466, 0.25, 0.4542], ["In", "2e", 0.8132, 0.25, 0.6918], ["S", "2e", 0.1152, 0.25, 0.8431], ["S", "2e", 0.1619, 0.25, 0.4916], ["S", "2e", 0.2514, 0.25, 0.2246], ["S", "2e", 0.5363, 0.25, 0.0916], ["S", "2e", 0.5536, 0.25, 0.5911], ["S", "2e", 0.7602, 0.25, 0.3257], ["S", "2e", 0.8316, 0.25, 0.9691]], "relaxed_in": "PBEsol", "starting_structure": "a measured one from the Crystallography Open Database", "before_relaxation": {"space_group": "P2_1/m", "cell": {"a": 9.09, "b": 3.887, "c": 17.192, "beta": 101.95}, "sites": [["In", "2e", 0.0213, 0.25, 0.1044], ["In", "2e", 0.0662, 0.25, 0.6214], ["In", "2e", 0.3281, 0.25, 0.9682], ["In", "2e", 0.4704, 0.25, 0.7747], ["In", "2e", 0.6447, 0.25, 0.4535], ["In", "2e", 0.8181, 0.25, 0.6889], ["S", "2e", 0.1174, 0.25, 0.8461], ["S", "2e", 0.1654, 0.25, 0.4947], ["S", "2e", 0.2403, 0.25, 0.2283], ["S", "2e", 0.5359, 0.25, 0.0895], ["S", "2e", 0.5562, 0.25, 0.5906], ["S", "2e", 0.7563, 0.25, 0.3257], ["S", "2e", 0.8311, 0.25, 0.9675]]}}, "measured": ["Measured at an unlisted temperature: a = 9.090 Å, b = 3.887 Å, c = 17.192 Å and β = 101.95° (Hogg and Duffin, Acta Crystallographica 23, 111, 1967; COD 2310405). The relaxed volume is 1.3% smaller. In the measured cell, the relaxed fractional coordinates put every atom within 0.13 Å of its measured place."], "notes_on_the_results": {"notes": ["Relaxed In₆S₇: space group P2_1/m, 26 atoms in the primitive cell, 22.56 Å³ per atom, 5.17 g/cm³", "Neighbours: In1, In3 and In5 have 6 S at 2.54 to 2.78 Å [InS₆ octahedron, angles 83 to 98°]. In2 has 5 S (1 at 2.54, 2 at 2.59 and 2 at 3.13 Å) and 1 In at 2.76 Å. In4 has 8 S at 3.01 to 3.55 Å [1 more S at 4.25 Å]. In6 has 4 S (2 at 2.54, 1 at 2.61 and 1 at 3.36 Å) and 1 In at 2.76 Å [InS₄, all to one side, with angles of 79, 95, 99 and 171°; 2 more S at 3.73 Å]. S1 has 5 In (3 at 2.56, 1 at 3.36 and 1 at 3.55 Å). S2 has 5 In (1 at 2.54, 2 at 2.64 and 2 at 3.13 Å). S3 has 5 In (2 at 2.54, 1 at 2.59 and 2 at 3.26 Å). S4 and S6 have 5 In (3 at 2.54 to 2.62 and 2 at 3.01 to 3.02 Å). S5 has 5 In (4 at 2.61 to 2.66 and 1 at 3.38 Å). S7 has 5 In (1 at 2.60, 2 at 2.75 and 2 at 2.78 Å).", "Formation energy: −0.547 eV per atom, from tetragonal In (space group I4/mmm) and orthorhombic S₈ (space group Fddd).", "Magnetism: no moments survive from a start with parallel spins.", "Band gap (PBEsol): 0.06 eV, direct, at the zone-boundary point k = (0, 0, 0.5). Here k is in the reciprocal axes of the conventional cell."]}, "run_times": {"this_calculation": ["The learned potential PET-MAD, first guess at the structure, which DFT may not use (26 atoms): 12 s on 4 vCPUs (Intel Xeon).", "VASP, PBEsol single point (26 atoms, 8 k-points, spin-polarised, light settings): 2.6 min on 32 vCPUs (AMD EPYC).", "The learned potential PET-OMat, finite-difference Hessian to precondition DFT's relaxation, 2 runs (26 atoms): 13 to 19 s each on 4 vCPUs (AMD EPYC).", "VASP, PBEsol relaxation, 2 runs (26 atoms): 5.6 min (36 k-points, 3 steps) and 10 min (16 k-points, 6 steps) on 32 vCPUs (AMD EPYC).", "VASP, PBEsol single point with band energies (26 atoms, 36 k-points, bands at 99 k-points): 12 min on 32 vCPUs (AMD EPYC).", "Together these used 17 vCPU-hours."]}}